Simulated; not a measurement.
{"material": "amorphous Zr₃₉La₂₂Si₂₀Y₁₉ oxide", "nominal_atomic_percent": {"La": 7.87, "O": 64.22, "Si": 7.16, "Y": 6.8, "Zr": 13.95}, "how_its_cells_were_made": "The learned potential PET-MAD-S 1.6 cooled 6 melts of about 100 atoms (starting temperature 3600 to 4400 K) at 80 to 98 K/ps, with its pressure corrected to DFT's, to 45% of their starting temperature, and then to 300 K in a few ps. VASP, in r²SCAN+rVV10 without spin, then relaxed each glass's atoms and volume at 0 K. Springs kept the hot anions from pairing. So fast a quench leaves more disorder than a real glass has, and the composition may really crystallise or unmix.", "cell": "Number 3 of 6. One cell's values scatter about the glass's.", "atoms_in_the_cell": {"La": 9, "O": 66, "Si": 7, "Y": 7, "Zr": 14}, "structure": {"method": "A learned potential's quench, last relaxed in r²SCAN+rVV10 by our DFT code.", "cubic_cell_side_angstrom": 11.103, "positions_angstrom": {"La": [[8.55, 7.37, 0.7], [10.83, 1.09, 3.39], [8.7, 7.21, 5.28], [7.21, 0.28, 1.4], [4.25, 5.43, 5.51], [4.59, 8.97, 0.02], [4.69, 4.92, 0.14], [1.37, 8.5, 4.76], [2.57, 7.17, 8.53]], "O": [[6.39, 9.02, 1.59], [10.24, 9.09, 5.49], [2.86, 1.81, 3.12], [10.28, 5.64, 1.54], [9.82, 7.46, 7.55], [6.68, 8.62, 8.18], [1.64, 6.26, 6.53], [9.14, 3.89, 10.7], [3.82, 9.29, 8.24], [8.6, 1.2, 9.27], [6.19, 10.81, 10.27], [7.37, 2.2, 2.69], [2.75, 6.05, 3.88], [6.17, 1.84, 8.54], [1.94, 10.67, 4.16], [4.05, 1.03, 5.26], [4.9, 0.9, 1.45], [8.83, 3.56, 7.99], [11.07, 6.42, 4.44], [4.35, 7.35, 2.08], [0.92, 9.95, 10.16], [0.67, 3.83, 0.36], [2.96, 5.09, 9.65], [0.06, 0.2, 8.02], [7.94, 4.87, 3.98], [11.06, 9.52, 2.85], [6.91, 9.0, 5.27], [7.66, 5.83, 7.02], [8.71, 8.13, 3.03], [6.62, 1.81, 5.39], [6.99, 5.48, 1.66], [6.09, 10.83, 3.64], [5.98, 10.9, 6.92], [1.27, 9.03, 7.29], [6.36, 2.56, 0.02], [5.32, 4.32, 3.43], [8.7, 10.87, 6.95], [10.46, 3.26, 3.16], [1.45, 1.66, 5.35], [9.42, 1.97, 5.72], [1.1, 4.18, 5.11], [0.24, 5.67, 9.33], [10.77, 7.81, 0.27], [9.08, 9.66, 9.27], [5.17, 6.94, 10.15], [5.73, 3.86, 6.48], [11.05, 2.12, 9.77], [2.49, 5.44, 1.42], [3.53, 1.63, 8.43], [0.86, 0.34, 1.22], [6.16, 4.6, 9.34], [0.73, 2.97, 7.47], [8.85, 10.79, 3.58], [9.75, 1.87, 0.94], [9.2, 9.92, 1.14], [1.6, 7.62, 2.35], [4.18, 8.67, 4.95], [3.19, 3.39, 6.44], [10.13, 5.1, 6.39], [4.79, 6.91, 7.23], [3.37, 2.55, 11.06], [3.42, 11.06, 10.45], [6.21, 6.74, 4.06], [8.2, 6.45, 9.65], [2.98, 9.86, 1.56], [2.22, 7.66, 10.85]], "Si": [[6.55, 5.38, 3.23], [1.64, 3.06, 6.16], [9.46, 9.51, 2.73], [10.46, 2.96, 11.02], [0.42, 5.56, 5.75], [2.66, 0.93, 4.49], [2.93, 6.69, 2.41]], "Y": [[7.93, 3.7, 5.89], [2.19, 10.73, 8.57], [0.7, 4.86, 2.9], [8.67, 3.78, 2.01], [10.26, 0.04, 10.49], [1.97, 3.26, 9.45], [5.36, 1.99, 3.43]], "Zr": [[7.4, 10.57, 8.6], [7.49, 3.11, 9.57], [1.12, 9.2, 0.99], [7.47, 11.08, 5.24], [9.95, 1.74, 7.61], [0.78, 6.14, 0.1], [5.15, 8.99, 6.76], [5.69, 8.74, 3.5], [4.97, 2.06, 6.87], [10.36, 9.4, 7.45], [9.55, 5.68, 8.35], [2.85, 0.77, 1.23], [6.43, 6.52, 8.56], [4.87, 1.37, 10.16]]}}, "density": {"method": "The volume that VASP's r²SCAN+rVV10 gave after the learned potential's quench.", "known_error": "It was 4% from the measured density (root mean square) in 45 oxide glasses and dense films.", "g_per_cm3": 5.34}, "thermal_conductivity": {"method": "Calculated by the harmonic theory of Allen and Feldman, in r²SCAN+rVV10 without spin, by our plane-wave PAW DFT code. That relaxed the cell's atoms again at its volume, to 0.003 eV/Å, and found its force constants by perturbation theory, at 500 eV and Γ. They were interpolated to 4×4×4 wavevectors, with the long-ranged forces of the Born charges. A mode's diffusivity sums its couplings to the others by the heat flux, and we gave that sum's delta function a Gaussian's standard deviation of 1.1 meV, which is four spacings of the lower half of the modes. The modes have Bose–Einstein statistics, and the structure is frozen at every temperature. Anharmonicity, the long free paths of sound waves, any electrons' heat and a film's interfaces are left out.", "known_error": "It usually reads low, and it failed its check on films. For about 55 bulk oxide glasses at room temperature, it gave a median 0.8 of the measured value, and 0.65 to 1.1 for eight in ten. About a quarter of those were measured as diffusivities, which we multiplied by our own heat capacities. For 19 oxide and nitride films the median was 0.8 too, but that range was 0.5 to 1.6, and it predicted the changes between one laboratory's films no better than assuming none. In–Zn and In–Ga–Zn oxides read 0.45 to 0.75, and no oxide of Hf or Zr could be checked. Other temperatures are nearly unchecked, and the cold values can be much lower still, as Si₃N₄'s was at 100 K.", "at_300_k_w_per_m_k": 0.81, "along_x_y_and_z_at_300_k_w_per_m_k": [0.828, 0.821, 0.782], "by_temperature_w_per_m_k": {"100 K": 0.413, "150 K": 0.573, "200 K": 0.683, "250 K": 0.759, "300 K": 0.81, "400 K": 0.873, "500 K": 0.907, "600 K": 0.928}}, "dielectric_response": {"method": "Perturbation theory in r²SCAN+rVV10 by our DFT code, on a shifted 2×2×2 mesh, with the ions' part from the harmonic modes at Γ. One soft mode can dominate that part in a cell.", "known_error": "These weren't themselves checked against measurements. In 356 oxide cells both constants were a median 2% above those of a method in VASP, whose static constant erred by about 25% against measured oxides. That one was 1.6 to 1.8 times too high for five of nine films with much La or Zr, and only 0.4 to 0.6 of the four highest measured constants, those of Nb₂O₅, SrTa₂O₆, LaLuO₃ and a bismuth borate.", "electronic_dielectric_constant": 4.06, "static_dielectric_constant": 22.4, "mean_born_charges_e": {"La": 4.21, "O": -2.37, "Si": 3.26, "Y": 3.85, "Zr": 4.92}}, "run_times": ["r²SCAN+rVV10 relaxation, perturbation theory with a field and Allen–Feldman sums in our DFT code (103 atoms): 589 s on 16 vCPUs (AMD EPYC)."]}